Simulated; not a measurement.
{"formula": "KTl2V3F12", "space_group": "R-3m", "property": "magnetic ground state among collinear orders", "method": {"name": "r²SCAN+U (U = 1 eV on V)", "program": "dft", "known_error": "On oxides and halides with a U in our tests, it told rightly whether a magnet has a net moment or is an antiferromagnet in 158 of 184, missed measured ordered moments by 0.3 μB on average, and gave an order to 10 of 11 that really have none. Its competing phases and elements may have used any of our builds. Put on one zero, their energies agreed within 0.13 meV per atom in nine of ten, but about one magnetic run in fifty ended in another state."}, "notes": ["The moments are spins alone, and a site's is that within a sphere whose radius is about 0.4 of its atom's shortest bond.", "The values with spin–orbit coupling rest on a further run, with no atom moved and the spins started along c. All the others leave it out.", "In our tests on five chlorides and bromides, the gap in r²SCAN with a U was up to 1.5 eV too narrow. We have tested no fluoride, whose gap may be several eV too narrow."], "caution": "Some of these results are doubtful; see the notes after them.", "values": {"magnetic_order": "ferromagnetic", "kind_of_order_is_decided_in_this_method": false, "net_moment_μB_per_formula_unit": 6.0, "magnetisation_T": 0.25, "site_moments_μB": {"V": 1.51}, "with_spin_orbit": {"sizes_of_spin_moments_μB": {"V": 1.51}, "net_spin_moment_μB_per_formula_unit": 6.0}, "without_it_on_the_same_k_points": {"sizes_of_spin_moments_μB": {"V": 1.51}, "net_spin_moment_μB_per_formula_unit": 6.0}, "list_of_orders": [{"order": "parallel spins", "energy_meV_per_magnetic_atom": 0}, {"order": "spins opposed in none of the V–V pairs at 3.75 Å, all at 6.21 Å and none at 6.50 Å", "energy_meV_per_magnetic_atom": 0.0}, {"order": "spins opposed in 2/3 of the V–V pairs at 3.75 Å, 2/3 at 6.21 Å and 2/3 at 6.50 Å", "energy_meV_per_magnetic_atom": 1.7}, {"order": "spins opposed in 2/3 of the V–V pairs at 3.75 Å, 1/3 at 6.21 Å and 2/3 at 6.50 Å", "energy_meV_per_magnetic_atom": 1.7}]}, "structure": {"cell": {"a": 7.506, "c": 17.456}, "sites": [["K", "3a", 0, 0, 0], ["Tl", "6c", 0, 0, 0.3769], ["V", "9d", 0.5, 0, 0.5], ["F", "18h", 0.1244, 0.8756, 0.1498], ["F", "18h", 0.1418, 0.8582, 0.7269]], "relaxed_in": "r²SCAN+U (U = 1 eV on V)", "starting_structure": "a calculated one from the Alexandria database"}, "ground_state": {"method": "r²SCAN+U", "program": "dft", "energy_above_hull_meV_per_atom": 5}, "notes_on_the_results": {"notes": ["By their coarse meshes of k-points, the list's energies can be several meV off.", "The magnetic order is undecided, since the lowest states are too close to rank with confidence. One of them has opposed spins and no net moment, and the values are for another. The pairs that F bridges at over 140° are V–F–V at 3.75 Å (144°).", "This is the lowest state found from seven collinear starts. The list's distances and energies, per V, are from rougher runs with fewer k-points, on the structure relaxed from parallel spins. With the full k-points, and relaxed only where that promised a gain, the best other state lies within 0.1 meV per V of it. In the rougher runs, an opposed order at +1.9 meV per V has a gap in r²SCAN+U that is 0.33 eV wider than parallel spins'. The list leaves out further states, from +1.9 up.", "The electrons with a U may settle in several states, and this is the lowest that a search found in this cell."]}}